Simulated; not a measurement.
{"formula": "Tl4Pa3NbO12", "space_group": "Im-3m", "property": "effective masses", "method": {"name": "r²SCAN without spin–orbit coupling or phonons, as the bare bands' conductivity masses, averaged over each edge's carriers at 300 K", "program": "The DFT code and BoltzTraP2 26.3.1", "known_error": "We have no test on f bands, whose masses depend strongly on the functional."}, "notes": ["The distance to the next band is the least at one k-point, among the states within 0.1 eV of the edge.", "The calculated cell is nearly 4 copies of a smaller one. That folds the bands, so the next band can be the same one, brought from another wavevector.", "In reality an actinide's 5f bands are much changed by spin–orbit coupling and by correlation, which are left out, so the figures for any edge that is made of them are only a rough guide.", "The remaining notes are on the crystal's structure and ground state.", "Few compounds of Pa have been made, so a missing competing phase is likelier than usual.", "Where empty 5f levels set the gap, that in r²SCAN can be far narrower than a hybrid functional's, and we haven't tested it against measurement.", "With spin–orbit coupling a gap in r²SCAN is usually too narrow, so it needn't be nearer the real one than the gap without."], "values": {"electron_mass_mₑ": 2.9, "electron_density_of_states_mass_mₑ": 4.0, "effective_density_of_conduction_states_at_300_K_per_cm3": 2e+20, "distance_to_the_next_conduction_band_eV": 0.0, "hole_mass_mₑ": 0.72, "hole_density_of_states_mass_mₑ": 1.6, "effective_density_of_valence_states_at_300_K_per_cm3": 4.9e+19, "distance_to_the_next_valence_band_eV": 0.0}, "structure": {"cell": {"a": 8.592}, "sites": [["Tl", "8c", 0.25, 0.25, 0.25], ["Pa", "6b", 0, 0.5, 0.5], ["Nb", "2a", 0, 0, 0], ["O", "12d", 0.25, 0, 0.5], ["O", "12e", 0.237, 0, 0]], "relaxed_in": "r²SCAN", "starting_structure": "a calculated one from the Alexandria database"}, "ground_state": {"method": "r²SCAN", "program": "dft", "energy_above_hull_meV_per_atom": 32, "magnetic_order": "none"}, "notes_on_the_results": {"notes": ["Two bands meet at the conduction bottom, to within 5 meV.", "Three bands meet at the valence top, to within 5 meV."]}, "run_times": {"this_property": ["r²SCAN single point with band energies (20 atoms, 3×3×3 k-mesh, bands at 16 k-points): 16 s on 4 vCPUs (Intel Xeon).", "r²SCAN single point with band energies, 5 runs (20 atoms, 3×3×3 k-mesh): from 12 s (bands at 55 k-points) to 66 s (bands at 320 k-points) on 16 vCPUs, summing to 2.1 min.", "BoltzTraP2, band interpolation and Boltzmann transport (20 atoms, 9 bands, 200 irreducible k-points): 7 s on 4 vCPUs (AMD EPYC).", "Together these used 36 vCPU-minutes."]}}